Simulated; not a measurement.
{"material": "amorphous Sn₈₀Si₁₂W₈ oxide", "nominal_atomic_percent": {"O": 67.53, "Si": 3.9, "Sn": 25.97, "W": 2.6}, "how_its_cells_were_made": "The learned potential PET-MAD-S 1.6 cooled 6 melts of about 100 atoms (starting temperature 3300 to 3800 K) at 72 to 83 K/ps, with its pressure corrected to DFT's, to 45% of their starting temperature, and then to 300 K in a few ps. VASP, in r²SCAN+rVV10 without spin, then relaxed each glass's atoms and volume at 0 K. Springs kept the hot anions from pairing. So fast a quench leaves more disorder than a real glass has, and the composition may really crystallise or unmix.", "cell": "Number 6 of 6. One cell's values scatter about the glass's.", "atoms_in_the_cell": {"O": 67, "Si": 3, "Sn": 26, "W": 3}, "structure": {"method": "A learned potential's quench, last relaxed in r²SCAN+rVV10 by our DFT code.", "cubic_cell_side_angstrom": 10.663, "positions_angstrom": {"O": [[9.08, 6.47, 8.68], [1.98, 0.66, 9.96], [6.89, 1.7, 3.64], [2.76, 5.34, 5.34], [7.32, 4.64, 5.85], [6.11, 5.8, 0.94], [3.51, 7.49, 2.29], [9.37, 8.27, 2.04], [0.83, 7.63, 0.36], [8.05, 9.15, 8.22], [1.59, 0.05, 7.15], [4.77, 3.07, 5.77], [7.43, 7.6, 6.34], [5.21, 5.99, 6.49], [4.45, 4.43, 8.77], [7.55, 10.1, 1.29], [2.97, 6.24, 0.04], [4.64, 2.2, 10.15], [0.42, 1.69, 8.51], [2.39, 8.66, 9.11], [2.49, 6.21, 7.65], [1.52, 9.81, 2.15], [6.48, 10.61, 6.68], [3.8, 0.45, 8.09], [9.91, 3.5, 10.42], [7.79, 7.9, 10.44], [7.03, 5.33, 8.52], [0.89, 7.35, 3.53], [7.27, 3.55, 10.19], [8.73, 5.45, 0.48], [3.13, 1.03, 1.68], [3.89, 9.37, 0.27], [9.37, 0.15, 3.45], [6.41, 1.64, 1.12], [10.36, 10.21, 10.65], [9.74, 3.9, 3.86], [8.42, 1.99, 5.68], [6.16, 2.31, 7.73], [4.54, 3.3, 2.21], [4.83, 10.13, 2.79], [1.98, 8.28, 5.79], [8.54, 1.01, 9.55], [5.58, 5.05, 3.81], [0.24, 8.34, 7.83], [9.02, 3.54, 8.0], [3.89, 0.14, 5.15], [2.5, 3.6, 10.52], [9.82, 8.68, 5.22], [7.14, 9.62, 4.02], [0.04, 5.48, 2.08], [8.9, 1.8, 1.54], [0.78, 3.07, 6.17], [6.18, 8.04, 2.1], [9.71, 10.65, 6.67], [0.62, 2.37, 1.54], [0.44, 5.14, 8.77], [5.93, 10.49, 9.81], [7.71, 3.99, 2.45], [2.6, 2.44, 3.78], [4.58, 8.56, 7.05], [2.75, 2.59, 8.14], [8.18, 6.43, 3.63], [5.17, 7.87, 4.52], [5.37, 7.63, 9.47], [10.45, 5.9, 5.94], [1.07, 10.36, 4.56], [2.5, 4.78, 2.68]], "Si": [[5.76, 8.94, 3.43], [3.59, 3.24, 9.4], [2.11, 1.07, 8.34]], "Sn": [[7.85, 3.37, 4.43], [3.58, 7.13, 6.16], [4.68, 7.21, 0.72], [4.85, 0.38, 0.94], [9.93, 2.02, 6.88], [8.45, 9.72, 10.1], [9.68, 3.8, 1.75], [6.65, 1.74, 9.57], [1.84, 6.51, 1.88], [2.53, 2.98, 1.73], [7.92, 7.01, 1.58], [7.19, 7.34, 8.43], [10.16, 5.95, 4.04], [2.71, 0.39, 3.62], [10.5, 1.58, 10.42], [5.77, 4.24, 7.28], [6.56, 6.37, 4.97], [1.21, 4.86, 6.8], [8.01, 9.58, 6.05], [1.7, 9.51, 0.19], [3.86, 4.08, 4.15], [6.16, 3.82, 1.24], [10.61, 9.17, 3.29], [4.35, 9.3, 8.83], [1.54, 6.78, 9.3], [4.95, 1.11, 6.44]], "W": [[0.63, 9.31, 6.43], [7.93, 0.67, 2.55], [8.86, 4.8, 9.29]]}}, "density": {"method": "The volume that VASP's r²SCAN+rVV10 gave after the learned potential's quench.", "known_error": "It was 4% from the measured density (root mean square) in 45 oxide glasses and dense films.", "g_per_cm3": 6.57}, "thermal_conductivity": {"method": "Calculated by the harmonic theory of Allen and Feldman, in r²SCAN+rVV10 without spin, by our plane-wave PAW DFT code. That relaxed the cell's atoms again at its volume, to 0.003 eV/Å, and found its force constants by perturbation theory, at 500 eV and Γ. They were interpolated to 4×4×4 wavevectors, with the long-ranged forces of the Born charges. A mode's diffusivity sums its couplings to the others by the heat flux, and we gave that sum's delta function a Gaussian's standard deviation of 1.2 meV, which is four spacings of the lower half of the modes. The modes have Bose–Einstein statistics, and the structure is frozen at every temperature. Anharmonicity, the long free paths of sound waves, any electrons' heat and a film's interfaces are left out.", "known_error": "It usually reads low, and it failed its check on films. For about 55 bulk oxide glasses at room temperature, it gave a median 0.8 of the measured value, and 0.65 to 1.1 for eight in ten. About a quarter of those were measured as diffusivities, which we multiplied by our own heat capacities. For 19 oxide and nitride films the median was 0.8 too, but that range was 0.5 to 1.6, and it predicted the changes between one laboratory's films no better than assuming none. In–Zn and In–Ga–Zn oxides read 0.45 to 0.75, and no oxide of Hf or Zr could be checked. Other temperatures are nearly unchecked, and the cold values can be much lower still, as Si₃N₄'s was at 100 K.", "at_300_k_w_per_m_k": 0.748, "along_x_y_and_z_at_300_k_w_per_m_k": [0.72, 0.822, 0.701], "by_temperature_w_per_m_k": {"100 K": 0.4, "150 K": 0.537, "200 K": 0.633, "250 K": 0.7, "300 K": 0.748, "400 K": 0.807, "500 K": 0.84, "600 K": 0.86}}, "dielectric_response": {"method": "Perturbation theory in r²SCAN+rVV10 by our DFT code, on a shifted 2×2×2 mesh, with the ions' part from the harmonic modes at Γ. One soft mode can dominate that part in a cell.", "known_error": "These weren't themselves checked against measurements. In 356 oxide cells both constants were a median 2% above those of a method in VASP, whose static constant erred by about 25% against measured oxides. That one was 1.6 to 1.8 times too high for five of nine films with much La or Zr, and only 0.4 to 0.6 of the four highest measured constants, those of Nb₂O₅, SrTa₂O₆, LaLuO₃ and a bismuth borate.", "electronic_dielectric_constant": 4.33, "static_dielectric_constant": 15.6, "mean_born_charges_e": {"O": -2.06, "Si": 3.66, "Sn": 4.21, "W": 5.94}}, "run_times": ["r²SCAN+rVV10 relaxation, perturbation theory with a field and Allen–Feldman sums in our DFT code (99 atoms): 595 s on 16 vCPUs (AMD EPYC)."]}